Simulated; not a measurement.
{"formula": "La8Pt5Au", "space_group": "I-4", "property": "Bader charges", "method": {"name": "r²SCAN, with Bader's analysis of the density", "program": "our DFT code", "known_error": "In our tests on over 100 crystals, our DFT code's and VASP's mean charges of an element differed by 0.01 e in the median, and by about 0.3 e at most, in perchlorates, where our DFT code's match a calculation with all the electrons."}, "notes": ["A Bader charge is not an oxidation state: in a salt it's usually smaller, and in an alloy it also counts how the atoms share the space.", "Our own script averages the atoms' charges, and gives any maximum of the density on a bond between two like atoms of a non-metal or metalloid to those atoms.", "Electrons between the atoms, as in an electride, count as an atom's unless the density has a maximum there.", "The values leave out spin–orbit coupling."], "values": {"mean_charges_e": {"La": 1.39, "Pt": -1.9, "Au": -1.6}, "mean_basin_volumes_Å3": {"La": 23.4, "Pt": 33.3, "Au": 34.1}}, "structure": {"cell": {"a": 9.242, "c": 9.091}, "sites": [["La", "8g", 0.0586, 0.1825, 0.3204], ["La", "8g", 0.0592, 0.3025, 0.9302], ["Pt", "2a", 0, 0, 0], ["Pt", "8g", 0.13, 0.2517, 0.623], ["Au", "2c", 0, 0.5, 0.25]], "relaxed_in": "r²SCAN", "starting_structure": "a calculated one from the Alexandria database"}, "ground_state": {"method": "r²SCAN", "program": "our DFT code", "energy_above_hull_meV_per_atom": 20, "magnetic_order": "none"}, "run_times": {"this_property": ["Our DFT code, r²SCAN single point with Bader charges (14 atoms, 256 k-points): 19 s on 16 vCPUs (AMD EPYC)."]}}